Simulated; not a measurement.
{"formula": "Ac2O2(SO4)", "space_group": "C2/c", "property": "relaxed structure and formation energy", "method": {"name": "r²SCAN", "program": "dft", "known_error": "On oxides and halides in our tests, it missed measured formation enthalpies by 0.07 eV per atom and volumes by 1% on average."}, "notes": ["A learned potential took the relaxation's first steps, and DFT finished it. No distortion of lower symmetry was looked for, except any that an order of spins or orbitals brings, so the crystal may be unstable against one.", "The values with spin–orbit coupling rest on a further run, with no atom moved. All the others leave it out.", "The hull is built from a list of measured and predicted phases of these elements, in the same method. Most of those were relaxed by a learned potential and then loosely by DFT, which in a few left the potential's cell as it was.", "A label such as O1 counts that element's sites, in the structure's order.", "The formation energy is relative to fcc Ac, orthorhombic S₈ and O₂ molecules.", "Actinium has no stable isotope, so this crystal is radioactive.", "The gap in r²SCAN is typically 20 to 30% too narrow, by our tests."], "values": {"formation_energy_eV_per_atom": -2.953, "energy_above_hull_meV_per_atom": 0, "cohesive_energy_eV_per_atom": 5.96, "band_gap_eV": 5.32, "gap_is_direct": false, "least_direct_gap_eV": 5.57, "density_g_per_cm3": 7.13, "volume_Å3_per_atom": 15.06, "magnetic_order": "none", "formation_energy_with_spin_orbit_eV_per_atom": -2.948, "band_gap_with_spin_orbit_eV": 5.29, "least_direct_gap_with_spin_orbit_eV": 5.49, "dimensions_of_bonding": 3, "is_polar": false, "nearest_neighbours_Å": {"S–O": 1.48, "Ac–O": 2.48}, "neighbours": {"Ac": "8 O at 2.48 to 2.93 Å [3 more O at 3.62 to 3.71 Å]", "S": "4 O (2 at 1.48 and 2 at 1.49 Å)", "O1": "1 S at 1.49 Å and 2 Ac at 2.76 and 2.77 Å", "O2": "1 S at 1.48 Å and 2 Ac at 2.93 Å", "O3": "4 Ac (1 at 2.48, 2 at 2.49 and 1 at 2.51 Å)"}, "shortest_distances_of_other_pairs_Å": {"Ac–Ac": 3.9}, "lowest_mixture_of_other_formulas": [{"formula": "Ac2(SO4)3", "space_group": "C2/c", "share_of_atoms": 0.63, "formation_energy_eV_per_atom": -2.373, "structure_is_by_analogy": true}, {"formula": "Ac2O3", "space_group": "P-3m1", "share_of_atoms": 0.37, "formation_energy_eV_per_atom": -3.6, "structure_is_from": "the Materials Project"}], "energy_above_that_mixture_meV_per_atom": -126}, "structure": {"cell": {"a": 14.993, "b": 4.381, "c": 8.618, "beta": 106.73}, "sites": [["Ac", "8f", 0.1651, 0.0054, 0.0827], ["S", "4e", 0, 0.4416, 0.25], ["O", "8f", 0.0011, 0.243, 0.3906], ["O", "8f", 0.0853, 0.3699, 0.7908], ["O", "8f", 0.248, 0.4899, 0.6239]], "relaxed_in": "r²SCAN", "before_relaxation": {"source": "a guess, made by putting other elements into another crystal's structure, and relaxing or resizing it with learned potentials", "space_group": "C2/c", "cell": {"a": 14.759, "b": 4.323, "c": 8.482, "beta": 106.79}, "sites": [["Ac", "8f", 0.1631, 0.0057, 0.0818], ["S", "4e", 0, 0.4493, 0.25], ["O", "8f", 0.0019, 0.2471, 0.3931], ["O", "8f", 0.0874, 0.3589, 0.7908], ["O", "8f", 0.2471, 0.4873, 0.6236]]}}, "notes_on_the_results": {"notes": ["Through its 8 O, Ac shares edges with 7 Ac, and corners with 2 Ac and 4 S. Through its 4 O, S shares corners with 8 Ac.", "Learned potentials relaxed some other structures of this formula and put them higher, and DFT didn't calculate them. The nearest is in space group I-42m, and is estimated to lie about 70 meV per atom higher.", "The relaxed crystal is itself among the listed phases, one built by analogy with a form of La₂SO₆.", "No moments survive from a start with parallel spins.", "The band gap is indirect, from a point near k = (0.5, 0.33, −0.33) to Γ. The least direct gap lies at Γ. Here k is in the reciprocal axes of the conventional cell."]}, "run_times": {"relaxation_and_ground_state": ["The learned potential PET-MAD, first guess at the structure, which DFT may not use (18 atoms): 18 s on 4 vCPUs (AMD EPYC).", "r²SCAN single point, 2 runs (18 atoms): 24 s (24 k-points) and 30 s (36 k-points, spin-polarised) on 4 vCPUs.", "r²SCAN single point (18 atoms, 144 k-points): 16 s on 16 vCPUs (Intel Xeon).", "r²SCAN relaxation (18 atoms, 36 k-points, 8 steps): 50 s on 16 vCPUs (Intel Xeon).", "r²SCAN single point with band energies (18 atoms, 36 k-points, bands at 86 k-points): 20 s on 16 vCPUs (Intel Xeon).", "r²SCAN single point with band energies (18 atoms, 36 k-points, bands at 20 k-points): 27 s on 4 vCPUs (Intel Xeon).", "r²SCAN+SOC single point with band energies (18 atoms, 24 k-points, bands at 13 k-points): 72 s on 16 vCPUs (Intel Xeon).", "Together these used 49 vCPU-minutes."]}}